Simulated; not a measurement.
{"formula": "CsAg3SeS", "space_group": "P3m1", "property": "Bader charges", "method": {"name": "r²SCAN+rVV10, with Bader's analysis of the density", "program": "our DFT code", "known_error": "In our tests on over 100 crystals, our DFT code's and VASP's mean charges of an element differed by 0.01 e in the median, and by about 0.3 e at most, in perchlorates, where our DFT code's match a calculation with all the electrons."}, "notes": ["A Bader charge is not an oxidation state: in a salt it's usually smaller, and in an alloy it also counts how the atoms share the space.", "Our own script averages the atoms' charges, and gives any maximum of the density on a bond between two like atoms of a non-metal or metalloid to those atoms.", "The remaining notes are on the crystal's structure and ground state.", "r²SCAN+rVV10 puts Cu's and Ag's filled d levels too high, so such a compound's gap is typically 0.6 to 1.1 eV too narrow, and can close."], "structure": {"cell": {"a": 5.92, "c": 5.961}, "sites": [["Cs", "1a", 0, 0, 0], ["Ag", "3d", 0.5006, 0.4994, 0.4809], ["Se", "1b", "1/3", "2/3", 0.7836], ["S", "1c", "2/3", "1/3", 0.1998]], "relaxed_in": "r²SCAN+rVV10", "starting_structure": "a calculated one from the Open Quantum Materials Database"}, "values": {"mean_charges_e": {"Cs": 0.81, "Ag": 0.19, "Se": -0.62, "S": -0.75}, "mean_basin_volumes_Å3": {"Cs": 38.3, "Ag": 26.7, "Se": 33.2, "S": 29.3}}, "ground_state": {"method": "r²SCAN+rVV10", "program": "our DFT code", "energy_above_hull_meV_per_atom": 40, "magnetic_order": "none"}, "run_times": {"this_property": ["Our DFT code, r²SCAN+rVV10 single point with Bader charges (6 atoms, 336 k-points): 29 s on 4 vCPUs (Intel Xeon)."]}}